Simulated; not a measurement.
{"formula": "Cs3KPo2O6", "space_group": "P-3m1", "property": "spin–orbit splittings at the band edges", "method": {"name": "r²SCAN with spin–orbit coupling", "program": "dft", "known_error": "In our tests on 11 semiconductors with no atom heavier than tellurium, r²SCAN's split-off energies were typically 5% under the measured ones (in Carrier and Wei, arXiv:cond-mat/0403409), while its gaps are usually too narrow, and its spin splittings have had only one test against measurement (Sakano et al., arXiv:1205.3005)."}, "notes": ["The bands, and so the gap, were made self-consistent with spin–orbit coupling, with no atom moved.", "The crystal has an inversion, which with time reversal keeps every level twofold, so no band's spins are split.", "The remaining notes are on the crystal's structure and ground state.", "Nearly all the compounds of Po from which the hull is built are copies of like elements' compounds, so a missing competing phase is likelier than usual."], "caution": "The crystal's structure or ground state is in some doubt; see the notes after the results.", "structure": {"cell": {"a": 6.632, "c": 7.8}, "sites": [["Cs", "1a", 0, 0, 0], ["Cs", "2d", "1/3", "2/3", 0.3683], ["K", "1b", 0, 0, 0.5], ["Po", "2d", "1/3", "2/3", 0.8376], ["O", "6i", 0.183, 0.817, 0.7178]], "relaxed_in": "r²SCAN+rVV10", "starting_structure": "a guess, made by putting other elements into another crystal's structure, with its cell estimated from like compounds, by learned potentials and a fit to DFT's volumes"}, "values": {"r²SCAN_gap_without_the_coupling_eV": 3.49, "r²SCAN_gap_with_the_coupling_eV": 3.45, "valence_top_at": "A", "conduction_bottom_at": "A", "valence_spin_splitting_meV": 0, "valence_spin_splitting_coefficient_α_eV_Å": 0, "conduction_spin_splitting_meV": 0, "conduction_spin_splitting_coefficient_α_eV_Å": 0}, "ground_state": {"method": "r²SCAN+rVV10", "program": "dft", "energy_above_hull_meV_per_atom": 22, "magnetic_order": "none"}, "notes_on_the_results": {"notes": ["Without the coupling, neither edge is a threefold level that lies clear of the other bands, so no split-off energy is given.", "The remaining notes are on the crystal's structure and ground state.", "Spin–orbit coupling narrows the gap in r²SCAN+rVV10 little, if at all. In our tests on such compounds of Pb, Bi or Po, that gap was typically 20 to 30% narrower than HSE06's, which may itself be too wide."]}, "run_times": {"this_property": ["r²SCAN single point, 2 runs (12 atoms): 14 s (36 k-points) and 26 s (144 k-points) on 4 vCPUs (Intel Xeon).", "r²SCAN single point with band energies, 2 runs (12 atoms, 36 k-points): 15 s (bands at 36 k-points) and 17 s (bands at 55 k-points) on 4 vCPUs (Intel Xeon).", "r²SCAN+SOC single point with band energies (12 atoms, 36 k-points, with a search for the band edges over many further k-points): 3.8 min on 16 vCPUs (Intel Xeon).", "Together these used 66 vCPU-minutes."]}}